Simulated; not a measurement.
{"formula": "SbO2F", "space_group": "Cc", "property": "point defect", "of": {"defect": "S on F's site"}, "method": {"name": "r²SCAN supercell at one k-point, searched from several starting structures in PBEsol, relaxed in VASP, given its energies by single points in our DFT code, corrected for its size, and set against HSE06's band edges", "program": "VASP 6.6.1 for the supercells' structures, with our DFT code for their energies, our DFT code for the band edges and the permittivity, and pydefect 0.10.1 for the correction", "known_error": "Twenty-four acceptors' levels were 0.26 eV from measured ones on average, and mostly too deep; formation energies were 0.5 eV off for Schottky and Frenkel pairs, nearly all in halides, and a like calculation of neutral oxygen vacancies was 0.8 eV off. All those tests but the oxygen vacancies' had VASP's energies for the supercells, and not our DFT code's. The cells weren't relaxed again in our DFT code, which would usually change the energies only slightly. A capture's relaxation and emission peak are more sensitive to that."}, "notes": ["Charges from +3 to −1 were calculated, in a supercell of 64 atoms whose images lie 10.1 Å apart. There, at one mean-value k-point, away from Γ, VASP relaxed 16 defect structures with PBEsol, and then, with r²SCAN, the best at each charge that the defect held. A relaxation stops, often at its first step in the second functional, once it is predicted to gain under 4 meV more in the first or 8 meV in the second, and that gain is counted. One that runs out of steps may have up to 50 meV left. The size correction (after Kumagai and Oba) uses a static permittivity of 8.8 to 14.1 by axis.", "The remaining notes are on the crystal's structure and ground state.", "The gap in r²SCAN is typically 20 to 30% too narrow, by our tests."], "caution": "Some of these results are doubtful; see the notes after them.", "structure": {"cell": {"a": 8.618, "b": 5.17, "c": 5.468, "beta": 124.58}, "sites": [["Sb", "4a", 0, 0.2185, 0], ["O", "4a", 0.0665, 0.0781, 0.7489], ["O", "4a", 0.2403, 0.3804, 0.2622], ["F", "4a", 0.4315, 0.0559, 0.7495]], "relaxed_in": "r²SCAN", "starting_structure": "a calculated one from the Materials Project"}, "values": {"host_band_gap_eV": 3.23, "stable_charges": [3, 1, 0, -1], "further_charges_may_be_stable": true, "transition_levels": [{"charges": "+3/+1", "above_valence_band_eV": null, "below_conduction_band_eV": null}, {"charges": "+1/0", "above_valence_band_eV": 2.69, "below_conduction_band_eV": 0.54}, {"charges": "0/-1", "above_valence_band_eV": 2.92, "below_conduction_band_eV": 0.32}], "formation_energy_with_fermi_level_at_valence_band_top_eV": {"+3": null, "+2": 2.61, "+1": 3.93, "0": 6.62, "-1": 9.53}, "formation_energy_with_fermi_level_in_mid_gap_eV": null, "growth_for_these_energies": {"chemical_potentials_from_elements_at_0_K_eV": {"S": -3.81, "F": -2.05}, "in_equilibrium_with": ["the phases into which the crystal would decompose, in its place", "solid Sb₂O₅", "solid SbOF₃ (structure by analogy)", "solid SbF₄ from the Materials Project", "solid Sb₂(SO₄)₃ from OQMD"]}, "unpaired_electrons": {"+3": null, "+1": 0, "0": 1, "-1": 0}, "capture_of_a_carrier": {"charge_before": -1, "captures": "hole", "zero_phonon_line_eV": 2.92, "relaxation_energy_eV": 0.98, "mean_phonon_energy_meV": 46, "huang_rhys_factor": 21.1, "classical_barrier_to_nonradiative_capture_eV": 0.96, "emission_peak_if_radiative_eV": 1.94, "emission_width_at_300_K_eV": 0.59}}, "ground_state": {"method": "r²SCAN", "program": "our DFT code", "energy_above_hull_meV_per_atom": 24, "magnetic_order": "none"}, "notes_on_the_results": {"notes": ["Aligned by the mean electrostatic potential, HSE06's valence-band top lies 0.92 eV below r²SCAN's, and its conduction-band bottom 0.24 eV above r²SCAN's, whose gap is 2.08 eV with the supercell's settings. These values leave out spin–orbit coupling, which hardly changes the ground state's gap. Unless it is said below, a deep level stays put while those edges move, so its depth changes by that edge's shift.", "The formation energies and levels are from single points in our DFT code with r²SCAN, at the same k-point, on the structures that VASP relaxed: the perfect cell's and the defect's at charges of +3, +2, +1, 0 and −1. The elements' energies are our DFT code's too, as the chemical potentials are. The structures, the spins, the orbitals that decide which states count and the relaxation that follows a capture are VASP's. So are r²SCAN's own gap and band edges above, and the energy by which the perfect crystal traps a carrier, which therefore compares only roughly with the energies here.", "At a charge of −1, it has 2 Sb at 2.34 Å, 2 O at 2.70 to 2.81 Å and 1 F at 2.83 Å, where F had 2 Sb at 2.09 to 2.12 Å, 1 O at 2.77 Å and 1 F at 2.79 Å, and lies 0.6 Å off the site. At a charge of 0, with one unpaired electron and 64% of the atoms' spin on one S, it has 2 Sb at 2.43 Å, 5 O at 2.63 to 2.86 Å and 1 F at 2.78 Å, where F had 2 Sb at 2.09 to 2.12 Å, 1 O at 2.77 Å and 1 F at 2.79 Å, and lies 0.6 Å off the site. At a charge of +1, it has 1 O at 1.72 Å, where F had 2 Sb at 2.09 to 2.12 Å (of which 2 Sb are now 2.50 to 2.56 Å away), and lies 0.8 Å off the site. At a charge of +3, it has 2 O at 1.64 Å, where F had 2 Sb at 2.09 to 2.12 Å (of which 2 Sb are now 2.82 to 3.37 Å away), and lies 1.6 Å off the site.", "By these energies the crystal can't form from F₂ and O₂ at 1000 K and 1 bar (−1.09 eV for F and −1.10 eV for O), so, of the growths that its competing phases allow, the one that needs the least of those gases is taken, whether or not it is the best. These energies put the crystal 7 meV per atom above its competing phases of other formulas, which is within the functional's error, so it is taken as level with them, which narrows the chemical potentials' range or fixes them.", "At a charge of −1 the defect can capture a hole from the valence-band top, which frees 2.92 eV. The atoms then move, by 2.5 amu^½ Å in mass-weighted distance, and give 0.98 eV to phonons, so the emission peaks at 1.94 eV. Of that relaxation, 0.38 eV is the correction for the cell's size, mostly for the ions' polarisation beyond it. The motion and its forces are only those within the cell. By the forces that set off that motion, the phonons' mean energy is 46 meV, and so the Huang–Rhys factor is 21. That makes the band 0.50 eV wide at half its height in the cold, and 0.59 eV at 300 K. The two states' parabolas cross 0.96 eV up, which is the classical barrier to capture without light. Any error in HSE06's gap passes into these energies. Stiff modes rule the phonons' mean energy, so the Huang–Rhys factor is a lower bound. The hole is taken from its band's edge, though by this method it first traps itself in this crystal, by 0.87 eV, which would lower the zero-phonon line by as much. In our tests in GaN, this method's emission peaks were 0.15 to 0.9 eV too low.", "The size correction reaches 2.0 eV, so the energy at a charge of +3 is less sure. The charge 0 is stable by only 0.11 eV, which is within this method's error, so it may not be stable at all. No charge more positive than +3 was calculated, though it may reach one, so a level may be missing, and the formation energy too high. Only the nearest neighbours are listed, so longer bonds may be left out. HSE06 often makes so wide a gap too narrow, by a few tenths of an eV or, in the widest, by over 2 eV, so levels may lie further from one edge or both than is given, and one just inside the true gap may be missed. The edges' error also passes into the formation energies of charged states, and of those with a shallow or localised carrier.", "With two or more holes, this defect may have a lower structure than the search found, since the atoms around it can then bond or move in more ways than were tried. So the values that this is likeliest to change aren't given, and the others are for the structures that were found.", "The remaining notes are on the crystal's structure and ground state.", "The crystal lies 24 meV per atom above another structure of this formula, one from our own calculations in space group P2_1/c, whose strongest bonds, judged by their lengths, form layers."]}, "run_times": {"this_property": ["Our DFT code, r²SCAN single point, 7 runs: from 8 s (8 atoms, 100 k-points) to 75 s (64 atoms, 1 k-point, spin-polarised) on 4 vCPUs (Intel Xeon), summing to 4.8 min.", "Our DFT code, HSE06 single point with band energies (8 atoms, 100 k-points, bands at 2 k-points): 24 s on 16 vCPUs (Intel Xeon).", "Our DFT code, r²SCAN single point with band energies (8 atoms, 196 k-points, bands at 4 k-points): 11 s on 4 vCPUs (Intel Xeon).", "Our DFT code, r²SCAN DFPT Γ-point phonons, permittivity and Born charges with their ground state (8 atoms, 144 k-points, further k-points of its own for the field's response): 36 s on 16 vCPUs (Intel Xeon).", "pydefect, finite-size charge corrections, 18 runs: 2 to 3 s each on 4 vCPUs (AMD EPYC), summing to 43 s.", "Its runs, timed or not, include those on the perfect crystal, and any on an element, but not those behind its hull of competing phases."]}}